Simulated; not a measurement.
{"formula": "Er2Mn2O7", "space_group": "Fd-3m", "property": "lattice thermal conductivity", "of": {"temperature_K": 600}, "method": {"name": "the phonons' Boltzmann equation with three-phonon, four-phonon and isotope scattering but none by spins, and wave-like tunnelling between branches, on forces from r²SCAN+U", "program": "Our DFT code, phono3py 4.13 and FourPhonon 1.3, with our own scripts for the force constants", "known_error": "In our test of r²SCAN near 300 K on 7 crystals with such strongly damped phonons, it was typically a factor of 1.4 from the measured value, and mostly too low. None of those was a metal or a magnet, or held hydrogen."}, "notes": ["The conductivity is a mean over directions, for the perfect lattice as it is at 0 K, whether or not that survives to this temperature.", "The force constants were fitted to the forces in 32 randomly displaced supercells, with Born charges found by perturbation theory in our DFT code with PBEsol+U, on the crystal as relaxed in that, with a U of 3.9 eV on Mn.", "The forces are those of the ferromagnetic state that was calculated, at 0 K. Heat that the spins carry is left out, and so is their scattering of phonons. That scattering would lower the lattice's part, above all where the spins are disordered. In our test at 300 K, MnF₂, MnO and MnTe, and NiO and Fe₂O₃ with a U, came out at 0.7 to 1.4 times their measured conductivities, but Cr₂O₃ at 3.4 times.", "The strongest bonds set the cubic forces' share, which says little of a loosely held atom.", "The carriers' medians are weighted by the heat that each mode carries, and that of the free path needn't be the product of the other two. These medians follow whichever modes still carry the heat, so more scattering can raise them.", "Branches are counted from the lowest at each wavevector.", "The phonons' mesh has 343 wavevectors, and a listed mode's share of the heat is that of all its equivalent wavevectors together. The modes nearest Γ also stand for the longer waves that the mesh misses, so their shares, and those of the lowest frequencies, depend on the mesh. The four-phonon rates are sampled at random, so the lifetime and share of a mode that is scattered mostly that way can be far off.", "Tunnelling between branches is in the conductivity, and is left out of the shares of the heat and of the medians.", "The 4f levels of Er, which scatter phonons and hold heat in a real crystal, are left out.", "The heat capacity and the diffusivity too are the vibrations' alone.", "Wavevectors q are in the reciprocal axes of the conventional cell.", "Our tests of these vibrations against measurement had no crystal with a partly filled 4f shell in the core.", "The remaining notes are on the crystal's structure and ground state.", "Er is calculated as trivalent, with its 4f electrons held in the core, so their moment and levels are left out. Its PAW file is pslibrary's, regenerated with an added f projector that was set by agreement with VASP.", "In our tests on oxides, the gap in r²SCAN with a U missed measured ones by 0.5 eV on average, and was about as often too wide as too narrow.", "r²SCAN+U can choose the wrong magnetic order, or give one to a crystal that really has none."], "caution": "Some of these results are doubtful; see the notes after them.", "structure": {"origin_choice": 2, "cell": {"a": 9.847}, "sites": [["Er", "16c", 0, 0, 0], ["Mn", "16d", 0.5, 0.5, 0.5], ["O", "8a", 0.125, 0.125, 0.125], ["O", "48f", 0.4202, 0.125, 0.125]], "relaxed_in": "r²SCAN+U (U = 1.7 eV on Mn)", "starting_structure": "a measured one from the Crystallography Open Database"}, "values": {"conductivity_W_per_m_K": 2.6, "isotopically_pure_conductivity_W_per_m_K": 2.6, "conductivity_in_100_nm_grains_W_per_m_K": 2.1, "frequency_below_which_heat_is_carried_in_100_nm_grains_cm-1": {"50%": 80, "90%": 389}, "percent_of_heat_by_the_lowest_three_branches_in_100_nm_grains": 31, "lattice_thermal_diffusivity_mm2_per_s": 0.74, "isochoric_heat_capacity_MJ_per_m3_K": 3.52, "heat_carriers": {"median_free_path_nm": 20, "median_speed_km_per_s": 3.5, "median_lifetime_ps": 5.6, "percent_of_heat_capacity_that_carries_half_the_heat": 0.26}, "frequency_below_which_heat_is_carried_cm-1": {"50%": 64, "90%": 339}, "percent_of_heat_by_frequency_cm-1": {"0 to 50": 30, "50 to 100": 40, "100 to 150": 4, "150 to 200": 6, "200 to 250": 5, "250 to 300": 3, "300 to 350": 2, "350 to 400": 2, "400 to 450": 1, "450 to 500": 2, "over 500": 4}, "percent_of_heat_by_branch": {"1": 18, "2": 17, "3": 2, "4": 11, "5": 2, "6": 21, "7 to 66": 29}, "modes_that_carry_the_most_heat": [{"branch": 6, "at": "q = (2/7, 0, 0)", "equivalent_wavevectors": 6, "frequency_cm-1": 64, "speed_km_per_s": 5.9, "lifetime_ps": 13, "percent_of_heat": 12.3}, {"branch": 1, "at": "q = (1/7, 1/7, 1/7)", "equivalent_wavevectors": 8, "frequency_cm-1": 32, "speed_km_per_s": 3.6, "lifetime_ps": 21, "percent_of_heat": 10.6}, {"branch": 2, "at": "q = (1/7, 1/7, 1/7)", "equivalent_wavevectors": 8, "frequency_cm-1": 32, "speed_km_per_s": 3.6, "lifetime_ps": 21, "percent_of_heat": 10.6}, {"branch": 4, "at": "q = (1/7, 1/7, 1/7)", "equivalent_wavevectors": 8, "frequency_cm-1": 57, "speed_km_per_s": 6.3, "lifetime_ps": 6.1, "percent_of_heat": 9.6}, {"branch": 1, "at": "q = (2/7, 2/7, 0)", "equivalent_wavevectors": 12, "frequency_cm-1": 49, "speed_km_per_s": 2.8, "lifetime_ps": 13, "percent_of_heat": 4.9}, {"branch": 6, "at": "q = (2/7, 2/7, 0)", "equivalent_wavevectors": 12, "frequency_cm-1": 87, "speed_km_per_s": 4.9, "lifetime_ps": 3.6, "percent_of_heat": 4.0}, {"branch": 6, "at": "q = (3/7, 1/7, 1/7)", "equivalent_wavevectors": 24, "frequency_cm-1": 97, "speed_km_per_s": 4.0, "lifetime_ps": 2.3, "percent_of_heat": 3.1}, {"branch": 1, "at": "q = (2/7, 0, 0)", "equivalent_wavevectors": 6, "frequency_cm-1": 38, "speed_km_per_s": 3.5, "lifetime_ps": 5.7, "percent_of_heat": 2.0}], "heat_capacity_weighted_anharmonic_linewidth_percent_of_frequency": 5.3, "cubic_forces_at_classical_thermal_displacements_percent_of_harmonic": 18, "four_phonon_percent_of_heat_carrying_phonons_scattering": 25, "tunnelling_percent_of_conductivity": 28}, "ground_state": {"method": "r²SCAN+U", "program": "our DFT code", "energy_above_hull_meV_per_atom": 0, "magnetic_order_without_4f_moments": "ferromagnetic"}, "notes_on_the_results": {"notes": ["The conductivity would be 30% higher without four-phonon scattering, and unchanged in the relaxation-time approximation.", "Our own correction for the longest sound waves, which phono3py's mesh samples poorly, gives 15% of the conductivity.", "The grains' walls are taken to scatter every phonon. The conductivity in grains includes 0.74 W/(m K) of tunnelling, which was calculated again with the walls' scattering added to the modes' widths.", "Tunnelling isn't calculated again for the mean values without four-phonon scattering and with one isotope of each element, but is held at 0.74 W/(m K).", "By the fitted force constants, the lowest optical mode at Γ is 54 cm⁻¹, with 100% of its kinetic energy on Er; and the lowest mode of the waves that double the cell, at L, is 54 cm⁻¹, moving the atoms mostly across the wavevector, with 100% of its kinetic energy on Er. A mode can be low because its atoms are heavy, so these shares needn't show which atom is held most loosely.", "At 600 K its phonons are strongly damped. Heat then also shifts their frequencies, which is left out, and can change the value by a third or more.", "A separate calculation of its harmonic spectrum, by frozen waves, found no imaginary mode at its own wavevectors."]}, "run_times": {"this_property": ["Drawing of randomly displaced supercells: 1 s on 4 vCPUs (AMD EPYC).", "Our DFT code, r²SCAN+U single point, 36 runs (spin-polarised): from 21 s (66 atoms, 9 k-points) to 1.9 min (110 atoms, 16 k-points) on 16 vCPUs (AMD EPYC), summing to 32 min.", "Our DFT code, PBEsol+U single point, 2 runs (22 atoms, spin-polarised): 24 s (4×4×4 k-mesh) and 31 s (6×6×6 k-mesh) on 4 vCPUs (AMD EPYC).", "Our DFT code, PBEsol+U relaxation (22 atoms, 4×4×4 k-mesh, spin-polarised, 5 steps): 65 s on 4 vCPUs (AMD EPYC).", "Our DFT code, PBEsol+U single point with band energies (22 atoms, 6×6×6 k-mesh, bands at 20 k-points, spin-polarised): 13 s on 16 vCPUs (AMD EPYC).", "Our DFT code, PBEsol+U single point with band energies (22 atoms, 6×6×6 k-mesh, bands at 5 k-points, spin-polarised): 35 s on 4 vCPUs (AMD EPYC).", "Our DFT code, PBEsol+U DFPT permittivity and Born charges with their ground state (22 atoms, 5×5×5 k-mesh, 6×6×6 k-mesh for the field's response in a reduced basis, spin-polarised): 2.9 min on 16 vCPUs (AMD EPYC).", "phono3py and FourPhonon, phonon Boltzmann transport with three-phonon scattering and randomly sampled four-phonon processes, after a fit of force constants to given forces (22 atoms, 343 three-phonon q-points): 78 s on 16 vCPUs (AMD EPYC).", "Together these used 9.8 vCPU-hours."]}}